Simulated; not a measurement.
{"formula": "TbPaSe4", "space_group": "C2/m", "property": "orbital make-up of the electronic states", "method": {"name": "r²SCAN+rVV10, with Löwdin's projections of the states", "program": "our DFT code", "known_error": "In our tests on 61 crystals, our DFT code and VASP agreed within 0.05 eV on a centre and 1 point on a share nine times in ten, but another choice of orbitals often changes a share by 10 to 60% of itself, and typically moves a centre by 0.1 eV, or by 0.3 for an early metal's d and 0.7 for a metal's p."}, "notes": ["Our DFT code projects the states on free atoms' orbitals, made orthogonal by Löwdin's method, and our own script averages over energy, so counts and shares are approximate.", "A shell's centre is the mean energy of the middle 80% of its filled states, over all its element's atoms, and its marks are the means around their 10% and 90% points. Its count includes its share of the bonds, so a formally empty shell has one too.", "In reality the 5f states of Pa are much changed by spin–orbit coupling and by correlation, which are left out, so their figures are only a rough guide.", "The shares of the highest filled and the lowest empty state are means over any states that are degenerate with them. Those within 0.3 eV can differ, since a flatter band nearby can outweigh that state.", "The rest of the states lies in shells that aren't named, such as most elements' outer s, or in no orbital, as between the atoms. Most metals' empty p shells aren't projected on, so their neighbours' counts and shares take in part of that weight.", "The d shells of Tb and Pa are wide enough to take in part of the neighbours' states, so their weight in the filled states can be too high.", "These states are calculated without spin–orbit coupling, which would split Se 4p.", "The remaining notes are on the crystal's structure and ground state.", "Few compounds of Pa have been made, so a missing competing phase is likelier than usual.", "Tb is calculated as trivalent, with its 4f electrons held in the core, so their moment and levels are left out. Its PAW file is pslibrary's, regenerated with an added f projector that was set by agreement with VASP.", "The gap in r²SCAN+rVV10 is typically 20 to 30% too narrow, by our tests.", "With spin–orbit coupling a gap in r²SCAN+rVV10 is usually too narrow, so it needn't be nearer the real one than the gap without.", "The ground state's values with spin–orbit coupling are our DFT code's without it, plus the changes that VASP finds in r²SCAN, since our DFT code can't add it with our PAW files that hold 4f electrons in the core."], "caution": "The crystal's structure or ground state is in some doubt; see the notes after the results.", "values": {"filled_shells": {"Tb 5d": {"electrons_per_atom": 1.8, "centre_eV": null, "lower_mark_eV": null, "upper_mark_eV": -1.2}, "Pa 6d": {"electrons_per_atom": 2.7, "centre_eV": null, "lower_mark_eV": null, "upper_mark_eV": -1.6}, "Pa 5f": {"electrons_per_atom": 1.6, "centre_eV": -1.32, "lower_mark_eV": -2.8, "upper_mark_eV": -0.7}, "Se 4p": {"electrons_per_atom": 4.4, "centre_eV": -1.95, "lower_mark_eV": -3.3, "upper_mark_eV": -0.9}}, "shares_within_0.3_eV_of_the_valence_band_top_percent": {"Se 4p": 90, "Pa 5f": 5, "Pa 6d": 2, "Tb 5d": 1, "the rest": 2}, "shares_within_0.3_eV_of_the_conduction_band_bottom_percent": {"Pa 5f": 93, "Tb 5d": 2, "Pa 6d": 2, "Se 4p": 2, "the rest": 1}, "shares_of_the_highest_filled_state_percent": {"Se 4p": 96, "Pa 6d": 2, "the rest": 1}, "shares_of_the_lowest_empty_state_percent": {"Pa 5f": 91, "Tb 5d": 7, "Se 4p": 2, "the rest": 1}}, "structure": {"cell": {"a": 14.24, "b": 4.163, "c": 7.081, "beta": 120.29}, "sites": [["Tb", "2a", 0, 0, 0], ["Pa", "2d", 0, 0.5, 0.5], ["Se", "4i", 0.1242, 0, 0.7811], ["Se", "4i", 0.3778, 0, 0.6981]], "relaxed_in": "r²SCAN+rVV10", "starting_structure": "a calculated one from the Alexandria database"}, "ground_state": {"method": "r²SCAN+rVV10", "program": "our DFT code", "energy_above_hull_meV_per_atom": 30, "magnetic_order_without_4f_moments": "none"}, "notes_on_the_results": {"notes": ["Part of Tb 5d lies far down, among the s bands, which pull its lower mark down to −10.6 eV, and can pull its centre too, which comes out at −2.85 eV, so neither is given as a value.", "Part of Pa 6d lies far down, among the s bands, which pull its lower mark down to −12.2 eV, and can pull its centre too, which comes out at −3.88 eV, so neither is given as a value.", "Energies are from the valence-band top, and states are counted down to −12 eV, or −17 for Tb 5d, Pa 6d and Se 4p. A shell may have gaps between its marks, so its centre is a mean and needn't be a level. Weight in a distant band can pull a mark far out, and the centre too.", "The remaining notes are on the crystal's structure and ground state.", "The ground state's band edges weren't searched for again with spin–orbit coupling, so its gap with that may be too wide."]}, "run_times": {"this_property": ["Our DFT code, r²SCAN+rVV10 single point with density of states (6 atoms, 196 k-points, 1,764-point k-mesh for the density of states): 47 s on 16 vCPUs (Intel Xeon)."]}}